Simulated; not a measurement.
{"fragment": "CH3C(CH)(CH3)NH2", "formula": "C4H9N", "face": "Ir(111)", "about": "Part of a network of reactions for the thermal atomic layer deposition of Ir on itself. The slab was cut from the crystal at rev-vdW-DF2's lattice (a = 3.859 Å), and is 11.1 Å thick, with its lowest 67% of atoms held. In rev-vdW-DF2's tests of this slab with Cl, CO and an adatom, a finer k-mesh than the energies' moved an energy of adsorption by up to 0.02 eV (1.0%), a wider cell (where the site was the same) by 0.05 eV (2.3%), and more held layers by 0.06 eV (2.9%), where the percentages are of those energies' mean size.", "method": "Plane-wave PAW DFT. rev-vdW-DF2 made the structures and vibrations, from starts that learned potentials proposed, and r²SCAN+rVV10, optB88-vdW and RPBE are single points on those structures. optB88-vdW is close kin to rev-vdW-DF2, so their agreement shows little, and RPBE has no dispersion, so it binds large fragments too weakly. A star marks what is adsorbed. Each fragment is alone in its cell on a clean face, where a film that grows is crowded and rough. Energies are electronic, with no zero-point energy unless they say so. The slab is Ir96, with its lowest 64 atoms held, in a cell of 1.03 nm² by 30 Å, with a dipole correction. Its k-mesh is 2×2 shifted for structures and 3×3 shifted for energies, which are extrapolated from a Gaussian smearing of 0.2 eV. Each energy had a search for lower electronic states. rev-vdW-DF2's also tested for a magnet, and the other methods have spin only where it found one. Free molecules and solids were relaxed in rev-vdW-DF2 too, in cells and meshes of their own, and each method has one cutoff for them and the slab. Atoms count as bonded within 1.22 times the sum of their covalent radii plus 0.1 Å, and hollows of different stacking aren't told apart. Wavenumbers are with the slab held still, so by the reduced mass the stretch of a bond to one of its atoms is too low, by up to about half where that atom is much the lighter.", "search": "The learned potential PET-MAD relaxed 112 starts, which were made by docking it at random sites. It then tried 96 changes to the lowest. Another learned potential relaxed 144 more starts. DFT relaxed 2 of the proposed structures.", "known_errors": ["Against 9 binding energies of H, O and small molecules on Ru, Rh and Ir, derived from measurements, the mean absolute error was 0.33 eV (29% of the mean size) in rev-vdW-DF2, 0.49 (43%) in r²SCAN+rVV10, 0.33 (29%) in optB88-vdW and 0.29 (25%) in RPBE. In rev-vdW-DF2, all of them were too strong. RPBE's error is mostly that of NH₃ and two alkanes, which it binds too weakly or not at all. In rev-vdW-DF2, 7 differences between them of over 0.2 eV (0.61 on average) were 25% off, and 100% had the right sign. So rev-vdW-DF2 missed our pass mark (0.2 eV and 25%, with differences under 50% off and 85% right in sign). Trends between faces are barely tested. No measured case had a halogen, a precursor or a large ligand, or was on Mo or a compound.", "A random 75 early fragments were searched again, about three times as hard and from another seed. In rev-vdW-DF2 that found a state over 0.1 eV lower (3% of a mean formation energy) in 6 of them, by at most 0.8 eV. The larger ones among them had had about 50 to 65 starts on PET-MAD, where later ones have 112."], "first_starts_that_became_something_else_on_PET-MAD": {"CH3C(C)(CH3)NH2* + H*": 33, "cyclo[C(CH3)(NH2)CH2CH2]*": 1}, "formation_energy_eV": {"reaction": "4 CH4(g) + NH3(g) → CH3C(CH)(CH3)NH2* + 5 H2(g)", "rev-vdW-DF2": 1.55, "r²SCAN+rVV10": 1.67, "optB88-vdW": 1.59, "RPBE": 3.55, "range": "2.00 eV, 96% of their mean size (0.12 eV without RPBE)", "signs": "agree"}, "in_rev-vdW-DF2": {"bonded": "C to 2 Ir; N to 1 Ir", "bonds_to_the_slab_Å": {"C1–Ir(s)": [2.08, 2.09], "N12–Ir(s)": [2.13]}, "own_bonds_Å": {"C1–C3": 1.53, "C3–C4": 1.53, "C3–C8": 1.53, "C3–N12": 1.51}, "bader_charge_e": -0.01, "bader_charges_e": {"C1": -0.25, "C3": 0.31, "C4": 0.01, "C8": 0.01, "N12": -0.94}, "work_function_eV": {"clean": 5.75, "with_it": 4.44}, "d_band_centre_of_the_bonded_atoms_when_clean_eV": -2.13, "largest_move_of_a_slab_atom_Å": 0.12, "wavenumbers_cm-1": "55 98 111 216 242 247 271 329 376 419 504 576 628 641 763 815 896 913 919 987 1043 1067 1122 1200 1237 1249 1343 1365 1423 1432 1442 1452 1558 2868 2928 2932 2998 3000 3019 3022 3324 3390", "structure_Å": "C1 0.00 0.00 1.70; H2 0.00 -0.98 2.21; C3 -0.01 1.06 2.79; C4 1.25 0.93 3.66; H5 1.31 -0.08 4.08; H6 1.23 1.65 4.49; H7 2.16 1.10 3.05; C8 -1.28 0.92 3.64; H9 -1.27 1.65 4.47; H10 -2.17 1.08 3.03; H11 -1.33 -0.09 4.07; N12 -0.01 2.45 2.18; H13 -0.83 2.98 2.48; H14 0.82 2.98 2.48; Ir(s) -1.36 0.10 0.12; Ir(s) 1.36 0.10 0.12; Ir(s) -0.01 2.52 0.05"}, "run_times": ["a search for a fragment's poses with the learned potential PET-MAD (110 atoms): 951 s on 16 vCPUs (AMD EPYC).", "relaxations with a learned potential, and not DFT (110 atoms): 24 s on one shared H100.", "rev-vdW-DF2 relaxation of a slab, 3 runs (96 to 110 atoms): 58 to 390 s each on 16 vCPUs (AMD EPYC).", "rev-vdW-DF2 single point on a slab, with a search for lower electronic states, 3 runs (96 to 110 atoms): 37 to 659 s each on 16 vCPUs (AMD EPYC).", "r²SCAN+rVV10 single point on a slab, with a search for lower electronic states, 2 runs (96 to 110 atoms): 264 to 276 s each on 16 vCPUs (AMD EPYC).", "optB88-vdW single point on a slab, with a search for lower electronic states, 2 runs (96 to 110 atoms): 70 to 116 s each on 16 vCPUs (AMD EPYC).", "RPBE single point on a slab, with a search for lower electronic states, 2 runs (96 to 110 atoms): 52 to 76 s each on 16 vCPUs (AMD EPYC).", "rev-vdW-DF2 force constants of an adsorbate by finite differences in the DFT code, 3 runs (110 atoms): 668 to 1,130 s each on 16 vCPUs (AMD EPYC)."]}